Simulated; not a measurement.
{"formula": "ScSiSe3", "space_group": "R-3", "property": "electronic permittivity and Born charges", "method": {"name": "HSE06 perturbation theory, with the ions held, on the structure from r²SCAN+rVV10", "program": "dft", "known_error": "In our tests of HSE06 on 19 crystals without moments, the electronic permittivity was typically 2% from the measured one, and at worst 35% too low."}, "notes": ["The indices and the reflectance, at normal incidence, hold well below the gap and above the vibrations, and the polarisability is by Clausius and Mossotti's relation. A single permittivity is a mean over directions, and the single index and the reflectance follow from the mean electronic permittivity. The principal indices are listed lowest first, and the birefringence is their spread.", "Tensors have x along a and y in the plane of a and b, and a Born tensor is that of the atom at its site's listed position, with a row for each direction of the field.", "The structure's stability wasn't tested in HSE06.", "The remaining notes are on the crystal's structure and ground state.", "The gap in r²SCAN+rVV10 is typically 20 to 30% too narrow, by our tests."], "caution": "Some of these results are doubtful; see the notes after them.", "values": {"electronic_permittivity": 6.63, "refractive_index": 2.58, "principal_refractive_indices": [2.227, 2.733, 2.733], "birefringence": 0.506, "reflectance_below_the_gap": 0.194, "electronic_polarisability_Å3_per_formula_unit": 18.9, "electronic_permittivity_tensor": [[7.47, 0, 0], [0, 7.47, 0], [0, 0, 4.96]], "born_charges_e": [{"site": "Sc", "mean": 3.12, "tensor": [[3.83, -0.01, 0], [0.01, 3.83, 0], [0, 0, 1.69]]}, {"site": "Si", "mean": 2.11, "tensor": [[2.84, 0, 0], [0, 2.84, 0], [0, 0, 0.65]]}, {"site": "Se", "mean": -1.74, "tensor": [[-2.12, 0.18, -0.28], [0.18, -2.32, 0.5], [-0.05, 0.13, -0.78]]}]}, "structure": {"cell": {"a": 6.492, "c": 19.975}, "sites": [["Sc", "6c", 0, 0, 0.1664], ["Si", "6c", 0, 0, 0.4437], ["Se", "18f", -0.0004, 0.34, 0.5857]], "relaxed_in": "r²SCAN+rVV10", "starting_structure": "a guess, made by putting other elements into another crystal's structure, and relaxing or resizing it with learned potentials"}, "ground_state": {"method": "r²SCAN+rVV10", "program": "dft", "energy_above_hull_meV_per_atom": 0, "magnetic_order": "none"}, "notes_on_the_results": {"notes": ["Where the gap without exact exchange is narrow or closed, as it is here, HSE06's electronic permittivity can be far off."]}, "run_times": {"this_property": ["HSE06 single point (10 atoms, 25 k-points): 26 s on 16 vCPUs (Intel Xeon).", "HSE06 DFPT permittivity and Born charges with their ground state, 2 runs (10 atoms): 5.2 min (25 k-points) and 3.7 h (81 k-points) on 16 vCPUs (AMD EPYC).", "r²SCAN DFPT permittivity and Born charges with their ground state (10 atoms, 25 k-points): 2.2 min on 4 vCPUs (Intel Xeon).", "r²SCAN DFPT permittivity and Born charges with their ground state (10 atoms, 81 k-points, 200-point k-mesh for the field's response in a reduced basis): 6.3 min on 16 vCPUs (Intel Xeon).", "Together these used 62 vCPU-hours."]}}